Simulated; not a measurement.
{"formula": "K2Pd(CN)4", "space_group": "P2_1/c", "property": "infrared spectrum", "method": {"name": "r²SCAN, from the harmonic vibrations at Γ and the Born charges", "program": "dft", "known_error": "In our tests of r²SCAN on 200 measured infrared and Raman lines of 41 crystals, half of the frequencies were within 1.6% and nine in ten within 7%, soft ones worst, but no intensity was compared with a measurement."}, "notes": ["By symmetry, the optical modes are 15Ag + 15Bg, seen in Raman spectra alone; and 17Au + 16Bu, seen in infrared spectra alone.", "Only a few kinds of bond are examined in naming a mode's motion, so it may also stretch others.", "The lines are at their harmonic, transverse frequencies. Stability away from Γ wasn't calculated. Intensities are areas, averaged over directions and for a mole of the formula as it's written. A relative one has the largest as 100, and is null where symmetry forbids the line. Brackets give the direction of the field that is absorbed. Only the main shares of the kinetic energy are given.", "The remaining notes are on the crystal's structure and ground state.", "The gap in r²SCAN is typically 20 to 30% too narrow, by our tests."], "caution": "Some of these results are doubtful; see the notes after them.", "structure": {"cell": {"a": 4.304, "b": 7.831, "c": 13.279, "beta": 93.23}, "sites": [["K", "4e", 0.2791, 0.0468, 0.6551], ["Pd", "2a", 0, 0, 0], ["C", "4e", 0.157, 0.221, 0.9504], ["C", "4e", 0.1601, 0.6228, 0.3832], ["N", "4e", 0.2452, 0.1464, 0.425], ["N", "4e", 0.2472, 0.7004, 0.3155]], "relaxed_in": "r²SCAN", "starting_structure": "a calculated one from the Materials Project"}, "values": {"infrared_active_lines": 33, "strongest_line_cm-1": 2171, "its_intensity_km_per_mol": 235, "total_intensity_km_per_mol": 1188, "highest_polar_longitudinal_frequency_cm-1": 2187, "lines": [{"frequency_cm-1": 22, "symmetry": "Au (∥ b)", "relative_intensity": 0, "raman_active": false, "kinetic_energy": "Pd 47%, K 22%, C 17%"}, {"frequency_cm-1": 29, "symmetry": "Bu (⊥ b)", "relative_intensity": 2, "raman_active": false, "kinetic_energy": "Pd 45%, K 18%, C 18%"}, {"frequency_cm-1": 50, "symmetry": "Bg", "relative_intensity": null, "raman_active": true, "kinetic_energy": "K 52%, N 36%"}, {"frequency_cm-1": 54, "symmetry": "Au (∥ b)", "relative_intensity": 0, "raman_active": false, "kinetic_energy": "Pd 61%, C 18%"}, {"frequency_cm-1": 56, "symmetry": "Ag", "relative_intensity": null, "raman_active": true, "kinetic_energy": "K 55%, N 33%"}, {"frequency_cm-1": 68, "symmetry": "Au (∥ b)", "relative_intensity": 0, "raman_active": false, "kinetic_energy": "K 61%, N 28%"}, {"frequency_cm-1": 71, "symmetry": "Bu (⊥ b)", "relative_intensity": 0, "raman_active": false, "kinetic_energy": "Pd 48%, K 38%"}, {"frequency_cm-1": 74, "symmetry": "Ag", "relative_intensity": null, "raman_active": true, "kinetic_energy": "K 50%, N 38%"}, {"frequency_cm-1": 80, "symmetry": "Au (∥ b)", "relative_intensity": 0, "raman_active": false, "kinetic_energy": "K 46%, Pd 33%, N 18%"}, {"frequency_cm-1": 89, "symmetry": "Ag", "relative_intensity": null, "raman_active": true, "kinetic_energy": "K 58%, N 33%"}, {"frequency_cm-1": 98, "symmetry": "Bg", "relative_intensity": null, "raman_active": true, "kinetic_energy": "K 54%, N 34%"}, {"frequency_cm-1": 98, "symmetry": "Bu (⊥ b)", "relative_intensity": 8, "raman_active": false, "kinetic_energy": "K 37%, N 29%, Pd 28%"}, {"frequency_cm-1": 102, "symmetry": "Bg", "relative_intensity": null, "raman_active": true, "kinetic_energy": "N 51%, K 32%, C 17%", "motion": "shifts CN groups"}, {"frequency_cm-1": 103, "symmetry": "Ag", "relative_intensity": null, "raman_active": true, "kinetic_energy": "N 51%, K 29%, C 20%", "motion": "shifts CN groups"}, {"frequency_cm-1": 110, "symmetry": "Au (∥ b)", "relative_intensity": 9, "raman_active": false, "kinetic_energy": "N 48%, K 29%, Pd 16%"}, {"frequency_cm-1": 116, "symmetry": "Bg", "relative_intensity": null, "raman_active": true, "kinetic_energy": "N 65%, C 27%", "motion": "shifts CN groups"}, {"frequency_cm-1": 121, "symmetry": "Bu (⊥ b)", "relative_intensity": 31, "raman_active": false, "kinetic_energy": "N 62%, K 27%", "motion": "shifts CN groups"}, {"frequency_cm-1": 123, "symmetry": "Ag", "relative_intensity": null, "raman_active": true, "kinetic_energy": "K 46%, N 39%, C 16%"}, {"frequency_cm-1": 125, "symmetry": "Au (∥ b)", "relative_intensity": 17, "raman_active": false, "kinetic_energy": "N 57%, K 28%", "motion": "shifts CN groups"}, {"frequency_cm-1": 127, "symmetry": "Bg", "relative_intensity": null, "raman_active": true, "kinetic_energy": "K 91%"}, {"frequency_cm-1": 128, "symmetry": "Bu (⊥ b)", "relative_intensity": 17, "raman_active": false, "kinetic_energy": "N 77%", "motion": "shifts CN groups"}, {"frequency_cm-1": 139, "symmetry": "Bu (⊥ b)", "relative_intensity": 2, "raman_active": false, "kinetic_energy": "K 78%"}, {"frequency_cm-1": 139, "symmetry": "Au (∥ b)", "relative_intensity": 0, "raman_active": false, "kinetic_energy": "N 56%, K 29%"}, {"frequency_cm-1": 156, "symmetry": "Ag", "relative_intensity": null, "raman_active": true, "kinetic_energy": "N 45%, K 36%, C 19%", "motion": "shifts CN groups"}, {"frequency_cm-1": 156, "symmetry": "Bg", "relative_intensity": null, "raman_active": true, "kinetic_energy": "K 41%, N 39%, C 20%", "motion": "shifts CN groups"}, {"frequency_cm-1": 167, "symmetry": "Au (∥ b)", "relative_intensity": 0, "raman_active": false, "kinetic_energy": "N 67%, K 23%", "motion": "shifts CN groups"}, {"frequency_cm-1": 169, "symmetry": "Bu (⊥ b)", "relative_intensity": 46, "raman_active": false, "kinetic_energy": "N 60%, K 31%", "motion": "shifts CN groups"}, {"frequency_cm-1": 174, "symmetry": "Ag", "relative_intensity": null, "raman_active": true, "kinetic_energy": "N 59%, K 26%, C 15%", "motion": "shifts CN groups"}, {"frequency_cm-1": 183, "symmetry": "Au (∥ b)", "relative_intensity": 27, "raman_active": false, "kinetic_energy": "N 65%, K 26%", "motion": "shifts CN groups"}, {"frequency_cm-1": 185, "symmetry": "Bg", "relative_intensity": null, "raman_active": true, "kinetic_energy": "N 61%, K 20%, C 19%", "motion": "shifts CN groups"}, {"frequency_cm-1": 186, "symmetry": "Bu (⊥ b)", "relative_intensity": 9, "raman_active": false, "kinetic_energy": "N 84%", "motion": "shifts CN groups"}, {"frequency_cm-1": 302, "symmetry": "Ag", "relative_intensity": null, "raman_active": true, "kinetic_energy": "C 68%, N 32%", "motion": "turns CN groups"}, {"frequency_cm-1": 304, "symmetry": "Bg", "relative_intensity": null, "raman_active": true, "kinetic_energy": "C 66%, N 33%", "motion": "turns CN groups"}, {"frequency_cm-1": 307, "symmetry": "Ag", "relative_intensity": null, "raman_active": true, "kinetic_energy": "C 67%, N 33%", "motion": "turns CN groups"}, {"frequency_cm-1": 307, "symmetry": "Bg", "relative_intensity": null, "raman_active": true, "kinetic_energy": "C 67%, N 32%", "motion": "turns CN groups"}, {"frequency_cm-1": 322, "symmetry": "Ag", "relative_intensity": null, "raman_active": true, "kinetic_energy": "C 72%, N 28%", "motion": "turns CN groups"}, {"frequency_cm-1": 324, "symmetry": "Bg", "relative_intensity": null, "raman_active": true, "kinetic_energy": "C 70%, N 30%", "motion": "turns CN groups"}, {"frequency_cm-1": 385, "symmetry": "Bu (⊥ b)", "relative_intensity": 20, "raman_active": false, "kinetic_energy": "C 45%, N 39%, Pd 16%", "motion": "shifts CN groups"}, {"frequency_cm-1": 387, "symmetry": "Au (∥ b)", "relative_intensity": 0, "raman_active": false, "kinetic_energy": "C 43%, N 40%, Pd 17%", "motion": "shifts CN groups"}, {"frequency_cm-1": 396, "symmetry": "Bu (⊥ b)", "relative_intensity": 0, "raman_active": false, "kinetic_energy": "C 46%, N 37%, Pd 17%", "motion": "shifts CN groups"}, {"frequency_cm-1": 396, "symmetry": "Au (∥ b)", "relative_intensity": 24, "raman_active": false, "kinetic_energy": "C 46%, N 37%, Pd 17%", "motion": "shifts CN groups"}, {"frequency_cm-1": 420, "symmetry": "Ag", "relative_intensity": null, "raman_active": true, "kinetic_energy": "N 56%, C 43%", "motion": "shifts CN groups"}, {"frequency_cm-1": 420, "symmetry": "Bg", "relative_intensity": null, "raman_active": true, "kinetic_energy": "N 56%, C 43%", "motion": "shifts CN groups"}, {"frequency_cm-1": 425, "symmetry": "Au (∥ b)", "relative_intensity": 0, "raman_active": false, "kinetic_energy": "C 86%", "motion": "turns CN groups"}, {"frequency_cm-1": 425, "symmetry": "Bu (⊥ b)", "relative_intensity": 0, "raman_active": false, "kinetic_energy": "C 86%", "motion": "turns CN groups"}, {"frequency_cm-1": 436, "symmetry": "Ag", "relative_intensity": null, "raman_active": true, "kinetic_energy": "N 54%, C 45%", "motion": "shifts CN groups"}, {"frequency_cm-1": 437, "symmetry": "Bg", "relative_intensity": null, "raman_active": true, "kinetic_energy": "N 54%, C 46%", "motion": "shifts CN groups"}, {"frequency_cm-1": 449, "symmetry": "Bu (⊥ b)", "relative_intensity": 1, "raman_active": false, "kinetic_energy": "C 76%", "motion": "turns CN groups"}, {"frequency_cm-1": 449, "symmetry": "Au (∥ b)", "relative_intensity": 0, "raman_active": false, "kinetic_energy": "C 76%", "motion": "turns CN groups"}, {"frequency_cm-1": 459, "symmetry": "Ag", "relative_intensity": null, "raman_active": true, "kinetic_energy": "C 86%", "motion": "turns CN groups"}, {"frequency_cm-1": 460, "symmetry": "Bg", "relative_intensity": null, "raman_active": true, "kinetic_energy": "C 85%", "motion": "turns CN groups"}, {"frequency_cm-1": 498, "symmetry": "Bu (⊥ b)", "relative_intensity": 3, "raman_active": false, "kinetic_energy": "C 70%, Pd 18%", "motion": "turns CN groups"}, {"frequency_cm-1": 498, "symmetry": "Au (∥ b)", "relative_intensity": 2, "raman_active": false, "kinetic_energy": "C 70%, Pd 18%", "motion": "turns CN groups"}, {"frequency_cm-1": 506, "symmetry": "Au (∥ b)", "relative_intensity": 2, "raman_active": false, "kinetic_energy": "C 71%, Pd 18%", "motion": "turns CN groups"}, {"frequency_cm-1": 506, "symmetry": "Bu (⊥ b)", "relative_intensity": 3, "raman_active": false, "kinetic_energy": "C 70%, Pd 18%", "motion": "turns CN groups"}, {"frequency_cm-1": 2171, "symmetry": "Bu (⊥ b)", "relative_intensity": 100, "raman_active": false, "kinetic_energy": "C 56%, N 44%", "motion": "stretches C–N"}, {"frequency_cm-1": 2173, "symmetry": "Au (∥ b)", "relative_intensity": 64, "raman_active": false, "kinetic_energy": "C 56%, N 44%", "motion": "stretches C–N"}, {"frequency_cm-1": 2181, "symmetry": "Bu (⊥ b)", "relative_intensity": 26, "raman_active": false, "kinetic_energy": "C 56%, N 44%", "motion": "stretches C–N"}, {"frequency_cm-1": 2181, "symmetry": "Au (∥ b)", "relative_intensity": 89, "raman_active": false, "kinetic_energy": "C 56%, N 44%", "motion": "stretches C–N"}, {"frequency_cm-1": 2186, "symmetry": "Ag", "relative_intensity": null, "raman_active": true, "kinetic_energy": "C 57%, N 43%", "motion": "stretches C–N"}, {"frequency_cm-1": 2188, "symmetry": "Bg", "relative_intensity": null, "raman_active": true, "kinetic_energy": "C 57%, N 43%", "motion": "stretches C–N"}, {"frequency_cm-1": 2213, "symmetry": "Ag", "relative_intensity": null, "raman_active": true, "kinetic_energy": "C 57%, N 43%", "motion": "stretches C–N"}, {"frequency_cm-1": 2213, "symmetry": "Bg", "relative_intensity": null, "raman_active": true, "kinetic_energy": "C 57%, N 43%", "motion": "stretches C–N"}]}, "ground_state": {"method": "r²SCAN", "program": "dft", "energy_above_hull_meV_per_atom": 94, "magnetic_order": "none"}, "notes_on_the_results": {"notes": ["The second strongest line, at 2181 cm⁻¹, is 89% as strong as the strongest, so a small error could make them change places.", "The Born charges, as means over directions and each element's atoms, are 1.20 for K, −0.14 for Pd, 0.31 for C and −0.88 for N. A line's dipole needn't follow from the mean Born charges, since their principal values run from −0.42 to 0.40 for Pd, from −0.07 to 0.75 for C and from −1.46 to −0.57 for N.", "The lowest vibration at Γ, at 22 cm⁻¹, is too near zero to tell whether the crystal would distort."]}, "run_times": {"this_property": ["r²SCAN DFPT Γ-point phonons, permittivity and Born charges with their ground state (22 atoms, 30 k-points, further k-points of its own for the field's response): 71 s on 16 vCPUs (Intel Xeon)."]}}